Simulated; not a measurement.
{"formula": "K3Cd2OsO6", "space_group": "C2/m", "property": "band gap", "method": {"name": "HSE06, without phonons or spin–orbit coupling", "program": "dft", "known_error": "In our one test on a magnet of a 4d or 5d metal HSE06's gap was about 2 eV wider than the measured one, and in 44 magnetic insulators of 3d metals it missed by 0.7 eV on average."}, "notes": ["Whether the gap is direct is judged in the zone of the magnetic cell, which is twice as large as the crystal's primitive cell and folds its bands.", "Spin–orbit coupling, which is left out, may change this gap.", "The remaining notes are on the crystal's structure and ground state.", "The magnetic orders were compared without spin–orbit coupling, which is strong on Os, and can change which is lowest.", "r²SCAN can choose the wrong magnetic order, or give one to a crystal that really has none."], "caution": "The crystal's structure or ground state is in some doubt; see the notes after the results.", "values": {"band_gap_eV": 2.37, "gap_type": "indirect", "least_direct_gap_eV": 2.45, "band_gap_with_spin_orbit_eV": null}, "structure": {"cell": {"a": 5.805, "b": 10.032, "c": 6.262, "beta": 108.04}, "sites": [["K", "2a", 0, 0, 0], ["K", "4g", 0, 0.326, 0], ["Cd", "4h", 0, 0.1658, 0.5], ["Os", "2d", 0, 0.5, 0.5], ["O", "4i", 0.2764, 0, 0.6871], ["O", "8j", 0.2051, 0.3562, 0.6835]], "relaxed_in": "r²SCAN", "starting_structure": "a calculated one from the Alexandria database"}, "ground_state": {"method": "r²SCAN", "program": "dft", "energy_above_hull_meV_per_atom": 8, "band_gap_eV": 1.19, "band_gap_with_spin_orbit_eV": 1.12, "magnetic_order": "antiferromagnetic"}, "notes_on_the_results": {"notes": ["HSE06 with spin–orbit coupling isn't set up here for magnets. The change that the coupling makes in r²SCAN would leave a gap of 2.31 eV, but what it does to this partly filled shell there needn't hold in HSE06.", "The remaining notes are on the crystal's structure and ground state.", "A non-collinear magnetic order, of which none was calculated, is likely to be lower."]}, "run_times": {"this_property": ["HSE06 single point with band energies (24 atoms, 24 k-points, bands at 8 k-points, spin-polarised): 75 s on 16 vCPUs (Intel Xeon)."]}}